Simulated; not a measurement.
{"formula": "Na3LiWO5", "space_group": "P-1", "property": "dielectric response", "method": {"name": "r²SCAN perturbation theory, at 0 K", "program": "dft", "known_error": "In our tests against measurements, in r²SCAN, electronic permittivities under 5, in transition metals' compounds, were typically 10% off (4 crystals), and static ones under 20 were 4% off (85, mostly measured at room temperature)."}, "notes": ["The indices and the reflectance, at normal incidence, hold well below the gap and above the vibrations, and the polarisability is by Clausius and Mossotti's relation. A single permittivity is a mean over directions, and the single index and the reflectance follow from the mean electronic permittivity. The principal indices are listed lowest first, and the birefringence is their spread.", "Tensors have x along a and y in the plane of a and b, and a Born tensor is that of the atom at its site's listed position, with a row for each direction of the field. An element's sites are numbered in the structure's order.", "The listed frequencies are harmonic, at Γ and transverse, with each degenerate set given once. Stability away from Γ wasn't calculated.", "The values leave out spin–orbit coupling.", "The remaining notes are on the crystal's structure and ground state.", "In a wide-gap oxide of Ti, V, Nb, Ta, Mo or W, the gap in r²SCAN is typically 0 to 15% below the measured edge of absorption, by our tests."], "structure": {"cell": {"a": 5.612, "b": 5.996, "c": 7.48, "alpha": 76.5, "beta": 71.82, "gamma": 73.55}, "sites": [["Na", "2i", 0.019, 0.2466, 0.4896], ["Na", "2i", 0.174, 0.0541, 0.1143], ["Na", "2i", 0.2009, 0.5477, 0.0995], ["Li", "2i", 0.3901, 0.8574, 0.6556], ["W", "2i", 0.4007, 0.3392, 0.7077], ["O", "2i", 0.1472, 0.1676, 0.772], ["O", "2i", 0.1518, 0.6201, 0.7749], ["O", "2i", 0.3455, 0.9202, 0.3931], ["O", "2i", 0.3492, 0.4496, 0.4236], ["O", "2i", 0.4879, 0.2686, 0.9325]], "relaxed_in": "r²SCAN", "starting_structure": "a calculated one from the Materials Project"}, "values": {"static_permittivity": 10.6, "electronic_permittivity": 3.21, "ionic_permittivity": 7.41, "refractive_index": 1.79, "principal_refractive_indices": [1.738, 1.809, 1.823], "birefringence": 0.085, "reflectance_below_the_gap": 0.08, "electronic_polarisability_Å3_per_formula_unit": 11.5, "static_permittivity_tensor": [[7.99, 1.06, 0.11], [1.06, 12.2, -0.8], [0.11, -0.8, 11.6]], "electronic_permittivity_tensor": [[3.06, -0.01, -0.09], [-0.01, 3.32, -0.02], [-0.09, -0.02, 3.24]], "born_charges_e": [{"site": "Na1", "mean": 1.07, "tensor": [[1.38, -0.12, 0.14], [-0.17, 1.03, 0.04], [-0.05, 0.02, 0.79]]}, {"site": "Na2", "mean": 1.16, "tensor": [[1.12, -0.11, -0.14], [-0.1, 1.19, -0.18], [-0.11, -0.21, 1.17]]}, {"site": "Na3", "mean": 1.05, "tensor": [[1.17, 0.01, -0.04], [-0.02, 0.77, 0.16], [0.06, 0.25, 1.21]]}, {"site": "Li", "mean": 1.0, "tensor": [[0.64, 0.28, 0.1], [0.39, 1.46, 0.17], [0.13, 0.07, 0.92]]}, {"site": "W", "mean": 5.61, "tensor": [[4.97, -0.06, -0.47], [-0.06, 6.04, -0.19], [-0.47, -0.19, 5.84]]}, {"site": "O1", "mean": -1.93, "tensor": [[-2.63, -0.8, 0.53], [-0.91, -1.87, 0.18], [0.55, 0.28, -1.28]]}, {"site": "O2", "mean": -1.99, "tensor": [[-1.58, 0.65, 0.37], [0.66, -2.78, -0.44], [0.41, -0.6, -1.61]]}, {"site": "O3", "mean": -2.01, "tensor": [[-1.51, 0.54, 0.18], [0.61, -3.03, -0.61], [0.23, -0.42, -1.48]]}, {"site": "O4", "mean": -2.13, "tensor": [[-2.03, -0.5, 0.15], [-0.55, -1.71, 0.66], [0.27, 0.65, -2.63]]}, {"site": "O5", "mean": -1.84, "tensor": [[-1.51, 0.1, -0.81], [0.14, -1.09, 0.21], [-1.01, 0.14, -2.93]]}], "infrared_active_frequencies_cm-1": [122, 155, 163, 193, 205, 217, 226, 237, 246, 263, 269, 285, 290, 301, 328, 352, 358, 396, 417, 427, 455, 486, 519, 599, 652, 705, 808], "permittivity_that_each_adds": [0.38, 0.43, 0.28, 0.26, 0.04, 0.64, 0.11, 0.08, 0.13, 0.68, 0.39, 0.3, 0.85, 0.36, 0.23, 0.07, 0.29, 0.57, 0.15, 0.06, 0.11, 0.03, 0.21, 0.38, 0.17, 0.16, 0.04], "other_optical_frequencies_cm-1": [76, 111, 134, 156, 180, 192, 199, 216, 229, 241, 246, 256, 275, 280, 293, 310, 321, 337, 355, 365, 396, 431, 460, 476, 486, 560, 596, 652, 728, 825], "highest_polar_longitudinal_frequency_cm-1": 839}, "ground_state": {"method": "r²SCAN", "program": "dft", "energy_above_hull_meV_per_atom": 0, "magnetic_order": "none"}, "notes_on_the_results": {"notes": ["Of the 7.41 that the ions add to the mean permittivity, 0.85 comes from the vibration at 290 cm⁻¹ (kinetic energy 38% O, 29% Li and 28% Na), 0.68 from that at 263 cm⁻¹ (52% Na, 35% O and 11% Li) and 0.64 from that at 217 cm⁻¹ (69% Na and 19% O). The lowest vibration that adds 0.1 or more is at 122 cm⁻¹ (87% Na), and adds 0.38. The polar vibrations' mean frequency, weighted by what each adds and taken over inverse squares, is 241 cm⁻¹.", "The lowest optical vibration's kinetic energy is 86% W, and the highest one's 96% O.", "The structure's symmetry forbids piezoelectricity."]}, "run_times": {"this_property": ["r²SCAN DFPT Γ-point phonons, permittivity and Born charges with their ground state (20 atoms, 48 k-points, further k-points of its own for the field's response): 56 s on 16 vCPUs (AMD EPYC)."]}}